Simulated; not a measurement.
{"material": "amorphous SiO₂/largely crystalline HfO₂ with an oxide layer of 75% W and 25% Ce", "family": "dipole layers between amorphous silica and largely crystalline hafnia", "design": {"dopant": "W", "codopant": "Ce", "share": 25}, "added_cations_1e14_per_cm2": {"Ce": 1.81, "W": 5.44}, "method": "Learned potentials made this structure. NEP89 quenched the two films, and PET-MAD relaxed them, and then, with every mass set to 25 u, melted the middle of the stack at 5000 K, held it at 3200 K for 4.5 ps, cooled it to 1400 K in 9 ps and then to 100 K, and relaxed it. r²SCAN at 500 eV (PAW, Γ point, dipole correction) then relaxed it for up to 12 steps, towards 0.12 eV/Å. Atoms tagged 0 stayed where the potentials put them, and those tagged 2 moved as one body. The undoped stacks' and crystalline oxides' values were calculated beforehand in the DFT code, with the same PAW files. A threshold shift is the vacuum step of a blank, which is the same stack with a layer of HfO₂, less this stack's.", "check_against_measurements": "This method missed its check: for six elements, differences between mean shifts were 0.32 V off, where 0.25 was allowed and predicting no change gives 0.44. That supports a large change's direction, and not its size. The other quantities are unchecked. No measured shift was compared for Ce. No measured shift was compared for W.", "limits": "There is no silicon channel, gate metal or fixed charge, and the layer was put at the interface by hand. The potentials have no explicit long-range electrostatics. PET-MAD's energies favour large dipoles more than r²SCAN's do, so it probably exaggerates differences between layers. The slab's free faces can set its gap. The melt's height is fixed by an assumed volume for each oxide, which the added thickness mostly repeats.", "note": "This is one small glass. Its step scatters from glass to glass by 0.6 to 1.2 V, depending on the layer, so only the mean of many is a prediction. A state's shares are as the DFT code divides it among the atoms, and another division would give other shares.", "zero_of_the_shifts": "The blank only adds HfO₂ to HfO₂, which should shift nothing, yet its vacuum step lies 0.26 ± 0.05 V from that of the stack with no layer, for an unknown cause. So the zero of these shifts is unsure by about that much, and those from the blank were mostly more negative than the measured ones.", "threshold_shift_of_all_cells_V": {"mean": -0.38, "standard_error": 0.066, "cells": 123, "mean_from_the_stack_with_no_layer": -0.108}, "r2SCAN": {"vacuum_step_hafnia_less_silica_eV": -0.32, "slab_gap_eV": 0.743, "highest_filled_state_shares": {"Si": 0.0, "O": 0.95, "Hf": 0.04, "W": 0.0, "Ce": 0.0}, "lowest_empty_state_shares": {"Si": 0.0, "O": 0.04, "Hf": 0.0, "W": 0.01, "Ce": 0.95}, "threshold_shift_V": -1.189, "largest_force_left_eV_per_angstrom": 0.566, "dopants": {"Ce": {"effective_coordination_number": 5.05, "oxygen_bond_angstrom": 2.214, "share_of_its_oxygens_on_Si": 0.09, "share_of_its_oxygens_on_Hf": 0.27}, "W": {"effective_coordination_number": 4.44, "oxygen_bond_angstrom": 1.831, "share_of_its_oxygens_on_Si": 0.15, "share_of_its_oxygens_on_Hf": 0.41}}, "Si_O_Si_bridges": 45, "oxygens_on_one_Si": 6, "O_O_bonds": 0}, "structure_from_the_learned_potentials": {"cell_angstrom": [10.5, 10.5, 31.0], "elements": "Si O O O O O O Si O Si O O Si O Si Si O O O O O O O Si O Si Si Si O Si O O Si O Si O O O Si Si O O O O O O Si Si O O O O O O Si Si O O O O O Si Si O O O O Si O Si O Si O Hf Hf O Hf Hf Hf O O Hf Hf O O Hf Hf O Hf O O O O O O O Hf O Hf Hf O O O Hf O O O O O O Hf O O Hf O O O Hf O O O Hf O O O Hf O Hf O O O O O O O Hf Hf O Hf Hf O O O O W O O O O O O O W O O O O Ce O W W O O O O O W O O W O Ce O O", "tags": "000101010101000101100110101010011100000101101001111000110010110010111110122221212221221211212122211112212211221111111222222112211121212112212111111111111111111111111111111111", "positions_angstrom": [[4.192, 7.309, 6.54], [10.113, 2.678, 7.216], [5.676, 0.878, 5.418], [3.577, 5.053, 12.453], [7.445, 2.252, 6.923], [2.54, 9.567, 12.087], [2.158, 2.069, 6.694], [3.741, 9.248, 13.146], [2.629, 6.923, 6.312], [0.653, 3.535, 11.707], [1.363, 6.406, 8.64], [9.96, 6.39, 10.58], [7.486, 5.762, 8.874], [6.693, 7.176, 8.761], [5.198, 10.013, 6.237], [8.221, 0.35, 10.056], [8.448, 8.192, 6.673], [7.694, 5.192, 10.385], [9.724, 3.334, 15.699], [10.499, 6.681, 6.272], [5.989, 3.708, 5.55], [3.354, 2.788, 10.972], [1.824, 7.303, 11.064], [3.377, 1.341, 7.49], [7.087, 7.499, 14.686], [1.363, 6.176, 7.012], [9.846, 10.351, 12.582], [5.959, 2.256, 6.3], [4.091, 7.652, 12.832], [1.162, 3.162, 7.376], [6.44, 9.789, 7.258], [2.682, 6.982, 19.935], [1.022, 6.196, 10.208], [9.167, 0.58, 11.333], [8.837, 1.728, 7.52], [5.156, 6.067, 6.18], [8.263, 9.516, 9.076], [6.666, 4.734, 7.92], [5.213, 7.354, 9.378], [8.946, 5.463, 11.411], [4.788, 8.552, 5.633], [5.061, 10.045, 12.629], [4.744, 6.258, 10.478], [4.737, 2.256, 7.4], [6.76, 0.245, 10.771], [1.644, 3.34, 8.931], [6.424, 5.077, 6.326], [5.986, 9.479, 11.414], [8.63, 9.71, 13.556], [1.678, 3.355, 12.996], [1.348, 4.768, 10.891], [8.926, 6.031, 8.19], [8.643, 1.626, 9.128], [3.774, 10.405, 6.906], [3.265, 3.458, 12.468], [7.146, 7.094, 13.135], [4.245, 7.67, 8.137], [7.83, 5.786, 5.825], [5.18, 8.753, 10.225], [1.404, 4.589, 6.689], [10.493, 9.064, 11.857], [1.416, 8.403, 12.175], [8.938, 6.659, 6.68], [8.978, 0.225, 6.908], [9.983, 5.644, 17.063], [2.813, 1.052, 8.987], [8.48, 6.27, 12.723], [2.217, 2.231, 9.96], [0.87, 2.118, 10.906], [4.517, 6.286, 12.105], [6.929, 8.302, 12.074], [8.029, 9.513, 7.466], [7.86, 6.784, 21.762], [9.606, 1.471, 25.156], [4.358, 9.304, 24.055], [0.859, 7.865, 25.579], [6.107, 1.469, 25.156], [10.0, 9.826, 17.804], [9.606, 6.72, 25.155], [9.438, 9.601, 19.861], [2.608, 8.188, 23.762], [7.856, 9.307, 24.058], [2.607, 6.717, 25.152], [1.158, 3.136, 17.719], [0.854, 5.425, 25.521], [0.857, 4.054, 24.053], [9.714, 5.549, 21.447], [7.852, 5.427, 25.528], [4.379, 8.231, 20.362], [4.708, 4.75, 15.473], [7.858, 2.619, 25.582], [6.021, 4.363, 19.986], [6.107, 2.94, 23.767], [4.311, 1.536, 21.607], [7.858, 7.869, 25.582], [4.356, 7.866, 25.581], [7.856, 4.057, 24.056], [2.338, 4.082, 20.041], [1.003, 8.152, 20.201], [6.119, 0.439, 21.355], [7.862, 9.533, 21.914], [2.607, 2.937, 23.761], [4.355, 2.616, 25.58], [7.857, 8.184, 20.297], [7.852, 0.178, 25.53], [9.595, 0.218, 23.571], [4.366, 6.807, 21.782], [0.83, 9.532, 21.868], [0.859, 2.616, 25.58], [2.602, 0.213, 23.57], [2.57, 0.447, 21.385], [2.241, 7.526, 16.358], [4.414, 9.539, 21.942], [2.519, 5.565, 21.463], [6.117, 7.095, 19.914], [0.833, 4.378, 22.055], [8.057, 1.538, 21.227], [0.858, 9.304, 24.054], [9.606, 8.192, 23.767], [6.102, 0.217, 23.57], [0.854, 0.175, 25.523], [4.357, 4.055, 24.053], [2.604, 5.463, 23.569], [6.041, 1.892, 19.838], [1.3, 10.462, 16.397], [6.107, 6.718, 25.155], [6.101, 5.466, 23.569], [6.099, 5.733, 21.464], [8.102, 3.604, 18.039], [2.699, 9.487, 20.052], [4.357, 0.175, 25.526], [2.646, 1.714, 19.672], [6.108, 8.19, 23.767], [4.299, 4.272, 21.876], [9.595, 5.467, 23.57], [4.285, 3.048, 20.205], [7.649, 3.16, 20.031], [9.607, 2.942, 23.767], [2.607, 1.468, 25.153], [9.67, 0.356, 21.447], [4.357, 5.424, 25.525], [7.903, 4.262, 21.771], [9.59, 6.995, 19.97], [0.775, 8.554, 18.289], [0.955, 2.695, 19.405], [1.319, 7.878, 13.715], [9.614, 4.035, 11.918], [5.737, 2.378, 15.942], [3.171, 9.525, 14.614], [0.868, 6.785, 21.732], [7.4, 6.146, 17.042], [2.842, 2.522, 15.676], [6.978, 7.816, 16.591], [0.129, 0.777, 13.631], [10.474, 1.18, 18.812], [9.962, 3.741, 19.979], [0.774, 1.574, 21.3], [6.25, 3.683, 14.0], [7.447, 1.693, 14.005], [7.987, 0.273, 14.894], [4.294, 3.291, 16.389], [9.109, 0.69, 16.231], [10.207, 8.64, 15.838], [6.718, 9.845, 15.647], [5.977, 5.941, 12.817], [4.225, 3.502, 18.134], [1.481, 8.713, 15.441], [5.388, 7.963, 17.159], [4.415, 2.78, 13.343], [8.732, 4.569, 16.646], [7.683, 4.694, 15.037], [0.773, 1.87, 15.563], [6.089, 9.543, 19.974], [8.082, 8.728, 17.768]]}, "structure_after_r2SCAN": {"cell_angstrom": [10.5, 10.5, 31.0], "elements": "Si O O O O O O Si O Si O O Si O Si Si O O O O O O O Si O Si Si Si O Si O O Si O Si O O O Si Si O O O O O O Si Si O O O O O O Si Si O O O O O Si Si O O O O Si O Si O Si O Hf Hf O Hf Hf Hf O O Hf Hf O O Hf Hf O Hf O O O O O O O Hf O Hf Hf O O O Hf O O O O O O Hf O O Hf O O O Hf O O O Hf O O O Hf O Hf O O O O O O O Hf Hf O Hf Hf O O O O W O O O O O O O W O O O O Ce O W W O O O O O W O O W O Ce O O", "tags": "000101010101000101100110101010011100000101101001111000110010110010111110122221212221221211212122211112212211221111111222222112211121212112212111111111111111111111111111111111", "positions_angstrom": [[4.192, 7.309, 6.54], [10.113, 2.678, 7.216], [5.676, 0.878, 5.418], [3.697, 4.947, 12.436], [7.445, 2.252, 6.923], [2.78, 9.52, 12.098], [2.158, 2.069, 6.694], [3.928, 9.074, 13.165], [2.629, 6.923, 6.312], [0.768, 3.536, 11.74], [1.363, 6.406, 8.64], [10.056, 6.396, 10.592], [7.486, 5.762, 8.874], [6.693, 7.176, 8.761], [5.198, 10.013, 6.237], [8.245, 0.344, 10.058], [8.448, 8.192, 6.673], [7.781, 5.179, 10.369], [10.042, 3.264, 15.644], [10.499, 6.681, 6.272], [5.989, 3.708, 5.55], [3.431, 2.756, 10.919], [1.988, 7.308, 10.959], [3.377, 1.341, 7.49], [7.085, 7.336, 14.622], [1.363, 6.176, 7.012], [9.893, 10.206, 12.469], [5.959, 2.256, 6.3], [4.235, 7.499, 12.801], [1.162, 3.162, 7.376], [6.44, 9.789, 7.258], [3.109, 6.704, 19.816], [1.11, 6.185, 10.213], [9.228, 0.578, 11.304], [8.837, 1.728, 7.52], [5.156, 6.067, 6.18], [8.263, 9.516, 9.076], [6.666, 4.734, 7.92], [5.213, 7.354, 9.378], [9.045, 5.438, 11.39], [4.788, 8.552, 5.633], [5.262, 9.885, 12.736], [4.818, 6.194, 10.437], [4.737, 2.256, 7.4], [6.814, 0.185, 10.819], [1.644, 3.34, 8.931], [6.424, 5.077, 6.326], [6.075, 9.372, 11.422], [8.71, 9.4, 13.305], [1.822, 3.294, 12.985], [1.452, 4.772, 10.916], [8.926, 6.031, 8.19], [8.643, 1.626, 9.128], [3.774, 10.405, 6.906], [3.394, 3.365, 12.443], [7.229, 6.969, 13.081], [4.245, 7.67, 8.137], [7.83, 5.786, 5.825], [5.179, 8.749, 10.229], [1.404, 4.589, 6.689], [10.76, 9.19, 11.594], [1.591, 8.432, 12.039], [8.938, 6.659, 6.68], [8.978, 0.225, 6.908], [10.208, 5.532, 17.052], [2.813, 1.052, 8.987], [8.611, 6.212, 12.727], [2.245, 2.232, 9.956], [0.932, 2.115, 10.926], [4.664, 6.142, 12.073], [6.963, 8.09, 11.931], [8.029, 9.513, 7.466], [8.297, 6.523, 21.652], [10.035, 1.182, 25.059], [4.787, 9.016, 23.958], [1.289, 7.576, 25.483], [6.536, 1.18, 25.06], [10.33, 9.569, 17.713], [10.035, 6.432, 25.058], [9.826, 9.475, 19.725], [3.037, 7.899, 23.666], [8.285, 9.018, 23.962], [3.037, 6.428, 25.055], [1.65, 3.159, 17.696], [1.283, 5.136, 25.425], [1.286, 3.765, 23.957], [10.143, 5.319, 21.379], [8.281, 5.138, 25.432], [4.818, 7.959, 20.236], [4.924, 4.474, 15.39], [8.287, 2.33, 25.485], [6.467, 4.095, 19.903], [6.537, 2.651, 23.67], [4.737, 1.252, 21.515], [8.288, 7.58, 25.486], [4.786, 7.577, 25.484], [8.285, 3.768, 23.96], [2.747, 3.823, 19.967], [1.45, 7.878, 20.071], [6.544, 0.165, 21.275], [8.299, 9.257, 21.81], [3.036, 2.648, 23.665], [4.784, 2.327, 25.484], [8.28, 7.929, 20.17], [8.281, -0.111, 25.434], [10.024, -0.071, 23.474], [4.792, 6.544, 21.664], [1.265, 9.28, 21.745], [1.289, 2.327, 25.483], [3.032, -0.076, 23.473], [3.004, 0.147, 21.26], [2.248, 7.118, 16.095], [4.814, 9.263, 21.822], [2.959, 5.323, 21.388], [6.56, 6.827, 19.82], [1.252, 4.113, 21.944], [8.484, 1.281, 21.156], [1.287, 9.015, 23.957], [10.035, 7.903, 23.67], [6.532, -0.072, 23.474], [1.283, -0.114, 25.427], [4.786, 3.766, 23.957], [3.033, 5.174, 23.472], [6.481, 1.625, 19.763], [1.575, 10.13, 16.291], [6.536, 6.429, 25.059], [6.53, 5.177, 23.472], [6.537, 5.468, 21.376], [8.447, 3.443, 17.964], [3.137, 9.225, 19.903], [4.787, -0.114, 25.43], [3.098, 1.463, 19.579], [6.537, 7.902, 23.67], [4.719, 3.999, 21.77], [10.024, 5.178, 23.473], [4.762, 2.761, 20.123], [8.086, 2.902, 19.966], [10.036, 2.653, 23.67], [3.036, 1.179, 25.057], [10.052, 0.067, 21.412], [4.786, 5.135, 25.428], [8.341, 4.001, 21.684], [10.037, 6.787, 19.897], [1.13, 8.293, 18.157], [1.442, 2.53, 19.379], [1.336, 7.832, 13.528], [9.715, 4.014, 11.898], [5.984, 2.105, 15.836], [3.309, 9.228, 14.626], [1.313, 6.542, 21.632], [7.653, 5.963, 16.853], [3.133, 2.177, 15.66], [7.25, 7.698, 16.534], [-0.069, 0.528, 13.772], [11.072, 1.054, 18.388], [10.364, 3.445, 19.878], [1.133, 1.289, 21.026], [6.482, 3.421, 13.94], [7.756, 1.422, 14.112], [8.576, 0.049, 14.818], [4.563, 3.016, 16.331], [9.472, 0.592, 16.319], [10.274, 8.524, 15.697], [7.356, 9.567, 15.662], [6.122, 5.749, 12.749], [4.624, 3.287, 18.071], [1.596, 8.456, 15.319], [5.706, 7.85, 17.217], [4.6, 2.652, 13.232], [8.983, 4.455, 16.579], [7.894, 4.412, 14.916], [1.019, 1.756, 16.094], [6.511, 9.29, 19.887], [8.426, 8.416, 17.788]]}, "run_times": ["melt and quench of 2 cells with the learned potential PET-MAD, 64 runs (174 atoms): 2,205 to 5,605 s each on 4 vCPUs (AMD EPYC, Intel Xeon).", "r²SCAN relaxation, 128 runs (174 atoms): 479 to 16,549 s each on 16 vCPUs (AMD EPYC, Intel Xeon).", "HSE06 single point, 4 runs (174 atoms): 662 to 1,140 s each on 16 vCPUs (AMD EPYC, Intel Xeon)."]}